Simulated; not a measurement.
{"material": "amorphous Si₀.₆P₀.₄O₂.₂ on monolayer WS₂", "family": "amorphous insulators on monolayer channels", "design": {"channel": "WS2", "host": "Si", "guest": "P", "share": 0.4, "nitrogen": 0}, "what": "one periodic stack of amorphous Si₀.₆P₀.₄O₂.₂ and monolayer WS₂, with two interfaces", "formula": "W12H8O92P16S24Si24", "method": "A stack is periodic, with one perfect trigonal prismatic sheet of 12 formula units between the two faces of a film of the insulator. The film was melted and quenched alone by the learned potential PET-MAD, with every mass set to 25 u, and four hydrogens on each face, which extra anions balance (two H₂O in an oxide). Restraints kept it within 21 Å, the anions apart, and each hydrogen on an anion near its face. That potential, with D3's dispersion, laid the sheet on the film and set the stack's height. Then r²SCAN+rVV10 relaxed its atoms for up to about eight steps at Γ, and r²SCAN at one other k-point lined up the sheet and the film's middle by the potentials at their atoms. The insulator's edges are medians over 6 cells of the glass alone, which PET-MAD quenched and r²SCAN relaxed. They are from PBE0 with 1/ε∞ of exact exchange, in one snapshot of PET-MAD's zero-point and 300 K vibrations. The sheet is cut from the 2H crystal, as r²SCAN+rVV10 relaxes that. Its edges are the free sheet's in HSE06, each moved as spin–orbit coupling moves r²SCAN's. The code is our DFT code, but for the crystal, the spin–orbit shifts and the glass's ε∞, which are VASP's.", "check_against_measurements": {"summary": "This method failed its check, against 20 barriers for holes by photoemission on MoS₂ and WS₂ of one or more layers. A change of insulator was 1.31 eV off (root mean square), where 0.5 was allowed and predicting no change gives 1.28. The values were 1.0 eV off, and the worst, one each of TiO₂ and ZnO, 2.5 eV. Three changes of channel on silica were 0.95 eV off, against 0.57. Six conduction edges by internal photoemission were from 0.4 eV too low to 1.4 eV too high. These figures are from before hydrogen was tethered to the anions in the melt. The channel's gap, which the barrier for electrons subtracts, is unchecked, as are the density, the permittivity and the bonds.", "properties": {}}, "caveats": ["The barriers rest on the dipoles of the film's faces, which the potential and the assumed amount of hydrogen set, and the standard errors leave that out. The potential feels no long-range field, and nothing keeps a film unpolarised. So a stack's barriers are for the film's middle, between faces whose own can differ by 2 eV. An insulator that is grown on a sheet may meet it quite differently, and its screening of the sheet's gap isn't included.", "A stack has a gap if r²SCAN gives it over 0.3 eV at its one k-point. The others are averaged in, and the mean is unsound if they are the majority.", "By our own rule, a cell is partly crystallised if its cations' strongest Bragg peak is over half a perfect crystal's. Glassy ones have 0.15 to 0.4 of it, and some lie between.", "The hybrid's gaps of these glasses can miss those of real films by about 2 eV either way. Silica's is 9.9 eV against a measured 8.9 (Afanas'ev and Stesmans, 2000).", "The quick quench leaves defects in some films, such as molecules of water, or silicon with under four anions."], "against_photoemission": "This very pair wasn't compared. In the check's SiO₂ on monolayer WS₂, the barrier for holes is 0.97 eV above one group's measured value. In the check's SiO₂ on multilayer WS₂, the insulator's conduction edge over the channel's valence edge is 0.59 eV above one group's measured value, and the barrier for holes is 0.85 eV above one group's measured value. This design may miss by another amount.", "this_stack": {"electron_barrier_ev": 4.361, "hole_barrier_ev": 3.317, "r2scan_gap_at_one_k_point_ev": 0.063}, "mean_of_all_stacks": {"electron_barrier_ev": 2.671, "hole_barrier_ev": 4.995, "percent_with_a_gap": 56.25}, "partly_crystallised": false, "strongest_bragg_peak_of_the_cations": 0.194, "closest_pair_across_without_hydrogen": {"atoms": "S–O", "angstrom": 2.8}, "hydrogens_on_no_anion": 0, "oxygens_with_two_or_more_hydrogens": 0, "silicons_with_under_four_anions": 0, "quench_ps": 13.8, "structure_from_learned_potential": {"lattice_angstrom": [[10.97, 0.0, 0.0], [-5.485, 9.5, 0.0], [0.0, 0.0, 27.23]], "sites_fractional": [["W", 0.1628, 0.6501, 0.0536], ["S", 0.8292, 0.3168, 0.9963], ["S", 0.8292, 0.318, 0.1109], ["W", 0.329, 0.9837, 0.0537], ["S", 0.9965, 0.6499, 0.9958], ["S", 0.996, 0.6514, 0.1106], ["W", 0.1633, 0.1502, 0.0536], ["S", 0.8276, 0.8164, 0.9964], ["S", 0.8305, 0.8179, 0.111], ["W", 0.3293, 0.4835, 0.054], ["S", 0.9968, 0.1512, 0.9963], ["S", 0.9976, 0.1512, 0.1112], ["W", 0.4951, 0.816, 0.0548], ["S", 0.1629, 0.4834, 0.9966], ["S", 0.1629, 0.4841, 0.1113], ["W", 0.496, 0.3164, 0.054], ["S", 0.1632, 0.9841, 0.9956], ["S", 0.1609, 0.982, 0.1102], ["W", 0.6622, 0.6503, 0.0543], ["S", 0.3305, 0.3172, 0.9968], ["S", 0.3295, 0.3169, 0.1111], ["W", 0.8307, 0.9841, 0.0537], ["S", 0.4955, 0.6504, 0.9969], ["S", 0.4956, 0.6497, 0.1118], ["W", 0.6622, 0.1507, 0.0537], ["S", 0.3304, 0.8171, 0.9968], ["S", 0.3277, 0.8173, 0.1112], ["W", 0.829, 0.484, 0.0535], ["S", 0.4957, 0.1501, 0.9963], ["S", 0.4952, 0.1497, 0.1114], ["W", 0.9956, 0.8168, 0.0528], ["S", 0.6618, 0.4841, 0.9966], ["S", 0.6626, 0.4836, 0.1114], ["W", 0.9966, 0.3174, 0.0538], ["S", 0.661, 0.9814, 0.9979], ["S", 0.6655, 0.9858, 0.1104], ["O", 0.9867, 0.2821, 0.6711], ["P", 0.3183, 0.326, 0.8713], ["O", 0.647, 0.3255, 0.8957], ["O", 0.2375, 0.3194, 0.6389], ["P", 0.3428, 0.521, 0.3504], ["O", 0.9069, 0.3623, 0.5903], ["Si", 0.7896, 0.743, 0.859], ["O", 0.286, 0.1279, 0.1949], ["O", 0.0966, 0.0776, 0.2578], ["O", 0.2485, 0.6358, 0.8966], ["O", 0.5535, 0.3106, 0.3351], ["O", 0.5685, 0.1231, 0.4699], ["O", 0.9166, 0.718, 0.6743], ["O", 0.9488, 0.0489, 0.538], ["P", 0.4646, 0.9818, 0.3151], ["Si", 0.9857, 0.161, 0.4857], ["P", 0.7568, 0.103, 0.3544], ["O", 0.3417, 0.7716, 0.6261], ["Si", 0.5952, 0.3732, 0.7489], ["O", 0.9381, 0.83, 0.8874], ["O", 0.9686, 0.0284, 0.4483], ["O", 0.6826, 0.7898, 0.8828], ["O", 0.1704, 0.8699, 0.6331], ["O", 0.8977, 0.6333, 0.3481], ["Si", 0.2911, 0.609, 0.6211], ["P", 0.2715, 0.2099, 0.5304], ["P", 0.6229, 0.873, 0.7017], ["O", 0.5786, 0.7657, 0.262], ["O", 0.8216, 0.7903, 0.3996], ["O", 0.4532, 0.2574, 0.4236], ["Si", 0.9052, 0.9594, 0.3977], ["O", 0.0859, 0.9825, 0.6992], ["Si", 0.3051, 0.8725, 0.6587], ["O", 0.0357, 0.4994, 0.4232], ["O", 0.4989, 0.3914, 0.6333], ["O", 0.6528, 0.5098, 0.4004], ["O", 0.2741, 0.8779, 0.8845], ["O", 0.0627, 0.8418, 0.2974], ["O", 0.6775, 0.6424, 0.3213], ["O", 0.3666, 0.983, 0.3543], ["Si", 0.1536, 0.365, 0.678], ["P", 0.6201, 0.4171, 0.864], ["O", 0.4872, 0.4315, 0.8779], ["O", 0.7816, 0.919, 0.7215], ["O", 0.028, 0.8616, 0.5284], ["O", 0.2552, 0.5103, 0.4613], ["Si", 0.8234, 0.9225, 0.7779], ["Si", 0.0332, 0.871, 0.654], ["O", 0.1222, 0.8236, 0.3842], ["P", 0.3868, 0.4099, 0.6129], ["O", 0.1426, 0.8925, 0.7827], ["Si", 0.5097, 0.3764, 0.3823], ["O", 0.9061, 0.6228, 0.4494], ["O", 0.7819, 0.9961, 0.3819], ["O", 0.0118, 0.0103, 0.3506], ["O", 0.5716, 0.2275, 0.728], ["O", 0.3007, 0.9877, 0.4422], ["O", 0.1297, 0.6579, 0.3188], ["Si", 0.6432, 0.9062, 0.8608], ["O", 0.2573, 0.8122, 0.7141], ["O", 0.3962, 0.8502, 0.2841], ["O", 0.2176, 0.5313, 0.6729], ["O", 0.968, 0.9266, 0.6118], ["O", 0.3267, 0.6639, 0.2124], ["O", 0.5217, 0.7447, 0.729], ["O", 0.9937, 0.0279, 0.7821], ["O", 0.5995, 0.3696, 0.8089], ["O", 0.7377, 0.575, 0.8656], ["O", 0.0376, 0.275, 0.4331], ["O", 0.7411, 0.9761, 0.8128], ["Si", 0.7649, 0.6469, 0.3705], ["Si", 0.0344, 0.4263, 0.5506], ["O", 0.0387, 0.301, 0.5243], ["O", 0.5124, 0.1125, 0.2811], ["O", 0.4127, 0.5634, 0.6107], ["P", 0.3066, 0.3145, 0.7618], ["O", 0.7998, 0.3624, 0.4662], ["Si", 0.3105, 0.7653, 0.8586], ["Si", 0.5843, 0.1153, 0.691], ["Si", 0.7348, 0.1954, 0.4553], ["O", 0.7342, 0.1914, 0.3941], ["Si", 0.1143, 0.0075, 0.7569], ["O", 0.3431, 0.2024, 0.284], ["O", 0.3229, 0.5082, 0.2942], ["P", 0.0187, 0.9685, 0.557], ["O", 0.3071, 0.372, 0.8128], ["O", 0.3877, 0.4078, 0.3655], ["O", 0.7983, 0.7727, 0.8003], ["O", 0.8123, 0.1242, 0.4805], ["Si", 0.4317, 0.1377, 0.4617], ["O", 0.3503, 0.357, 0.5568], ["Si", 0.1619, 0.7614, 0.7628], ["O", 0.7314, 0.5102, 0.7295], ["O", 0.0083, 0.5293, 0.5135], ["O", 0.5864, 0.3473, 0.2421], ["O", 0.1987, 0.3336, 0.7323], ["Si", 0.8757, 0.3276, 0.6474], ["O", 0.1784, 0.5344, 0.5783], ["Si", 0.8893, 0.5836, 0.7068], ["O", 0.0044, 0.6339, 0.7507], ["O", 0.7157, 0.207, 0.6551], ["O", 0.2495, 0.3258, 0.2305], ["O", 0.595, 0.99, 0.3382], ["P", 0.9357, 0.5123, 0.463], ["O", 0.8465, 0.8738, 0.2734], ["O", 0.2323, 0.7177, 0.8054], ["Si", 0.459, 0.7908, 0.2394], ["O", 0.2846, 0.1785, 0.8721], ["Si", 0.6999, 0.7247, 0.2699], ["O", 0.1837, 0.1012, 0.5703], ["O", 0.6301, 0.8845, 0.6477], ["O", 0.7046, 0.6336, 0.2243], ["O", 0.4362, 0.6639, 0.3676], ["O", 0.5272, 0.9209, 0.2009], ["O", 0.263, 0.1587, 0.7633], ["O", 0.8407, 0.1778, 0.3119], ["O", 0.3886, 0.1772, 0.5145], ["O", 0.6096, 0.007, 0.7236], ["P", 0.0554, 0.729, 0.335], ["Si", 0.0031, 0.9532, 0.2956], ["P", 0.5039, 0.2561, 0.2824], ["O", 0.2478, 0.388, 0.8994], ["O", 0.6885, 0.0348, 0.8993], ["O", 0.1853, 0.4459, 0.3709], ["P", 0.1393, 0.4333, 0.4272], ["O", 0.9043, 0.4694, 0.675], ["O", 0.4372, 0.0309, 0.661], ["P", 0.2434, 0.1877, 0.2353], ["O", 0.4536, 0.3905, 0.7387], ["O", 0.1865, 0.2084, 0.488], ["O", 0.4778, 0.8299, 0.8492], ["P", 0.276, 0.8654, 0.405], ["H", 0.664, 0.5324, 0.2292], ["H", 0.2857, 0.4188, 0.2725], ["H", 0.2696, 0.5835, 0.2331], ["H", 0.6245, 0.9903, 0.2054], ["H", 0.7019, 0.1229, 0.8868], ["H", 0.0232, 0.8355, 0.8752], ["H", 0.3074, 0.9713, 0.8718], ["H", 0.2535, 0.5496, 0.893]]}, "structure_after_r2scan": {"lattice_angstrom": [[10.97, 0.0, 0.0], [-5.485, 9.5, 0.0], [0.0, 0.0, 27.23]], "sites_fractional": [["W", 0.1757, 0.6219, 0.0542], ["S", 0.8407, 0.2868, 0.997], ["S", 0.8412, 0.2875, 0.1119], ["W", 0.3383, 0.9535, 0.0543], ["S", 0.007, 0.6189, 0.9966], ["S", 0.0072, 0.6197, 0.1116], ["W", 0.1763, 0.122, 0.0543], ["S", 0.8397, 0.7862, 0.9976], ["S", 0.8423, 0.7875, 0.1122], ["W", 0.3383, 0.453, 0.0542], ["S", 0.0079, 0.12, 0.9969], ["S", 0.009, 0.1206, 0.1121], ["W", 0.5067, 0.7843, 0.0552], ["S", 0.1731, 0.4538, 0.997], ["S", 0.1735, 0.4538, 0.112], ["W", 0.507, 0.2847, 0.0546], ["S", 0.1732, 0.9537, 0.9963], ["S", 0.1726, 0.9531, 0.1114], ["W", 0.6748, 0.6217, 0.0552], ["S", 0.3418, 0.2874, 0.9968], ["S", 0.3412, 0.2877, 0.1114], ["W", 0.8407, 0.9538, 0.0547], ["S", 0.5069, 0.6196, 0.9972], ["S", 0.5058, 0.6182, 0.1126], ["W", 0.6751, 0.1214, 0.0546], ["S", 0.3422, 0.788, 0.9971], ["S", 0.3399, 0.7877, 0.1116], ["W", 0.8387, 0.4533, 0.0544], ["S", 0.5074, 0.1195, 0.9968], ["S", 0.5063, 0.1192, 0.1119], ["W", 0.0074, 0.7851, 0.054], ["S", 0.6728, 0.4542, 0.9976], ["S", 0.6732, 0.4532, 0.1123], ["W", 0.0078, 0.2857, 0.0544], ["S", 0.6736, 0.9518, 0.9986], ["S", 0.6754, 0.9535, 0.1117], ["O", 0.9896, 0.2871, 0.6701], ["P", 0.3143, 0.3155, 0.8701], ["O", 0.6525, 0.3262, 0.8907], ["O", 0.2445, 0.331, 0.6398], ["P", 0.3314, 0.5239, 0.3476], ["O", 0.9116, 0.3777, 0.5915], ["Si", 0.7845, 0.7488, 0.8623], ["O", 0.2903, 0.122, 0.1966], ["O", 0.0984, 0.0816, 0.2565], ["O", 0.2453, 0.6303, 0.8939], ["O", 0.5522, 0.3235, 0.336], ["O", 0.5637, 0.1316, 0.4664], ["O", 0.9194, 0.7192, 0.6695], ["O", 0.9454, 0.0541, 0.5364], ["P", 0.4543, 0.9924, 0.317], ["Si", 0.9801, 0.1687, 0.4851], ["P", 0.7441, 0.109, 0.3531], ["O", 0.3433, 0.7815, 0.6255], ["Si", 0.5959, 0.3866, 0.7473], ["O", 0.9353, 0.8354, 0.8892], ["O", 0.9657, 0.0403, 0.4465], ["O", 0.6819, 0.8008, 0.8866], ["O", 0.1752, 0.8852, 0.632], ["O", 0.8898, 0.638, 0.3488], ["Si", 0.2926, 0.6187, 0.6197], ["P", 0.2705, 0.2218, 0.5299], ["P", 0.6213, 0.8855, 0.7041], ["O", 0.5836, 0.7921, 0.2652], ["O", 0.8201, 0.8027, 0.3976], ["O", 0.4479, 0.2696, 0.4238], ["Si", 0.903, 0.9718, 0.3957], ["O", 0.0742, 0.9811, 0.699], ["Si", 0.306, 0.8818, 0.6581], ["O", 0.029, 0.5082, 0.4225], ["O", 0.5049, 0.4039, 0.6313], ["O", 0.6447, 0.5234, 0.4008], ["O", 0.2724, 0.874, 0.8862], ["O", 0.0586, 0.8466, 0.2989], ["O", 0.6725, 0.6514, 0.3202], ["O", 0.3463, 0.9917, 0.3521], ["Si", 0.1566, 0.3751, 0.6775], ["P", 0.6191, 0.4205, 0.8635], ["O", 0.4812, 0.4211, 0.8802], ["O", 0.7725, 0.9204, 0.7255], ["O", 0.0397, 0.879, 0.5264], ["O", 0.2502, 0.5205, 0.4596], ["Si", 0.8214, 0.9293, 0.7816], ["Si", 0.0325, 0.8765, 0.6519], ["O", 0.1113, 0.8288, 0.3866], ["P", 0.3914, 0.4218, 0.6121], ["O", 0.1457, 0.9032, 0.7825], ["Si", 0.5039, 0.388, 0.3824], ["O", 0.8993, 0.6302, 0.4513], ["O", 0.779, 0.0062, 0.3785], ["O", 0.0119, 0.0238, 0.3492], ["O", 0.5754, 0.2406, 0.7275], ["O", 0.2928, 0.0003, 0.4414], ["O", 0.1251, 0.6646, 0.3222], ["Si", 0.6382, 0.9133, 0.8635], ["O", 0.2546, 0.8188, 0.713], ["O", 0.3937, 0.8647, 0.2839], ["O", 0.2165, 0.5406, 0.6713], ["O", 0.9668, 0.9314, 0.6097], ["O", 0.3382, 0.6792, 0.2129], ["O", 0.5089, 0.7539, 0.7271], ["O", 0.9918, 0.0331, 0.783], ["O", 0.5999, 0.3875, 0.8072], ["O", 0.7291, 0.5803, 0.8694], ["O", 0.0314, 0.2849, 0.4333], ["O", 0.7419, 0.9856, 0.8166], ["Si", 0.7586, 0.6569, 0.3697], ["Si", 0.035, 0.4359, 0.5502], ["O", 0.0335, 0.3068, 0.5248], ["O", 0.5132, 0.1249, 0.2831], ["O", 0.4157, 0.5748, 0.6105], ["P", 0.3064, 0.3219, 0.7604], ["O", 0.7965, 0.3701, 0.4675], ["Si", 0.3078, 0.7642, 0.8578], ["Si", 0.5864, 0.1268, 0.6912], ["Si", 0.7318, 0.2043, 0.4544], ["O", 0.7432, 0.2086, 0.3934], ["Si", 0.111, 0.013, 0.7562], ["O", 0.3438, 0.2143, 0.2839], ["O", 0.3085, 0.504, 0.2914], ["P", 0.0216, 0.9799, 0.5555], ["O", 0.3114, 0.3744, 0.8126], ["O", 0.3794, 0.4144, 0.3643], ["O", 0.7921, 0.778, 0.8035], ["O", 0.8069, 0.1313, 0.4804], ["Si", 0.4268, 0.1477, 0.4608], ["O", 0.3504, 0.369, 0.5563], ["Si", 0.161, 0.7704, 0.7622], ["O", 0.7305, 0.5239, 0.7272], ["O", 0.0075, 0.5379, 0.5132], ["O", 0.589, 0.3597, 0.2431], ["O", 0.1997, 0.3479, 0.7329], ["Si", 0.8783, 0.3342, 0.6479], ["O", 0.1826, 0.5438, 0.5762], ["Si", 0.8894, 0.5909, 0.7058], ["O", 0.0016, 0.6464, 0.7506], ["O", 0.7183, 0.2117, 0.6549], ["O", 0.2502, 0.3254, 0.2254], ["O", 0.575, 0.9985, 0.3471], ["P", 0.931, 0.5204, 0.4634], ["O", 0.8475, 0.8812, 0.2723], ["O", 0.2301, 0.7238, 0.8044], ["Si", 0.4643, 0.8125, 0.2397], ["O", 0.283, 0.169, 0.8664], ["Si", 0.6956, 0.7379, 0.2697], ["O", 0.1817, 0.1159, 0.5706], ["O", 0.6318, 0.8966, 0.6498], ["O", 0.6851, 0.6431, 0.2229], ["O", 0.4248, 0.669, 0.3625], ["O", 0.5314, 0.9423, 0.201], ["O", 0.2597, 0.1655, 0.7589], ["O", 0.8078, 0.1725, 0.3064], ["O", 0.3871, 0.1876, 0.5144], ["O", 0.6117, 0.0196, 0.7254], ["P", 0.0487, 0.7346, 0.3373], ["Si", 0.0029, 0.9606, 0.2951], ["P", 0.505, 0.2685, 0.2833], ["O", 0.2389, 0.3697, 0.8994], ["O", 0.6687, 0.0377, 0.9021], ["O", 0.1757, 0.4507, 0.3696], ["P", 0.1326, 0.4425, 0.4261], ["O", 0.9045, 0.4702, 0.6788], ["O", 0.4394, 0.0395, 0.6618], ["P", 0.2456, 0.1891, 0.2339], ["O", 0.4522, 0.3993, 0.7363], ["O", 0.1855, 0.2198, 0.4874], ["O", 0.4752, 0.83, 0.8477], ["P", 0.2692, 0.877, 0.405], ["H", 0.6534, 0.5437, 0.2288], ["H", 0.2763, 0.416, 0.2697], ["H", 0.2882, 0.599, 0.2347], ["H", 0.6169, 0.0248, 0.2115], ["H", 0.6638, 0.1193, 0.8914], ["H", 0.019, 0.8382, 0.8767], ["H", 0.2989, 0.966, 0.8733], ["H", 0.2482, 0.5437, 0.8892]]}, "definitions": "The barrier for holes is the channel's valence edge less the insulator's, and that for electrons is the insulator's conduction edge less the channel's. By our own rule, the glass's valence edge passes over one filled level for every 20 anions, which in oxides usually puts it 0.2 to 0.7 eV under the highest, and with nitrogen can put it further. Its conduction edge passes over up to as many empty levels that are spread over fewer than ten atoms.", "run_times": ["r²SCAN and HSE06 on the channel in our DFT code, 2 runs (3 to 12 atoms): 22 to 28 s each on 16 vCPUs (AMD EPYC, Intel Xeon).", "melt, quench and vibrations of the glass with PET-MAD, 6 runs (112 atoms): 1,747 to 2,928 s each on 4 vCPUs (AMD EPYC).", "r²SCAN relaxation of the glass in our DFT code, 6 runs (112 atoms): 203 to 771 s each on 16 vCPUs (AMD EPYC, Intel Xeon).", "levels of the glass in our DFT code, once with HSE06 and twice with dielectric-dependent PBE0, 6 runs (112 atoms): 220 to 717 s each on 16 vCPUs (AMD EPYC, Intel Xeon).", "melt and quench of the film with PET-MAD, 16 runs (140 atoms): 918 to 2,385 s each on 4 vCPUs (AMD EPYC, Intel Xeon).", "relaxation of the sheet on the film with PET-MAD and D3, 16 runs (176 atoms): 372 to 1,249 s each on 4 vCPUs (AMD EPYC, Intel Xeon).", "r²SCAN+rVV10 relaxation of the stack in our DFT code, 16 runs (176 atoms): 63 to 156 s each on 16 vCPUs (AMD EPYC)."]}